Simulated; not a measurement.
{"formula": "La2YSb3", "space_group": "C2/m", "property": "plasma frequency and Fermi velocity", "method": {"name": "r²SCAN+rVV10", "program": "The DFT code and BoltzTraP2 26.3.1", "known_error": "In our tests on 28 metals, its plasma frequencies missed the measured ones by 13% in the median and were mostly too high, most of all in the magnets Fe and FeSn, at 1.7 and 2.6 times the measured."}, "notes": ["BoltzTraP2 interpolated the bands from 1233 irreducible k-points. The sums over the Fermi surface are at 300 K, without spin–orbit coupling. The plasma frequency is Drude's, unscreened. All electrons are taken to have one mean free path λ, which isn't calculated. Correlations that make electrons heavier are left out."], "caution": "Some of these results are doubtful; see the notes after them.", "values": {"plasma_frequency_eV": 1.4, "rms_fermi_velocity_1e5_m_per_s": 5.14, "resistivity_times_mean_free_path_1e-16_ohm_m2": 132, "lowest_plasma_frequency_eV": 1.39, "highest_plasma_frequency_eV": 1.41, "resistivity_times_mean_free_path_along_best_axis_1e-16_ohm_m2": 130, "resistivity_times_mean_free_path_along_worst_axis_1e-16_ohm_m2": 134}, "structure": {"cell": {"a": 7.862, "b": 13.616, "c": 7.857, "beta": 109.5}, "sites": [["La", "2a", 0, 0, 0], ["La", "2d", 0, 0.5, 0.5], ["La", "4g", 0, 0.3354, 0], ["Y", "4h", 0, 0.1675, 0.5], ["Sb", "4i", 0.239, 0, 0.7396], ["Sb", "8j", 0.2489, 0.1702, 0.2581]], "relaxed_in": "r²SCAN+rVV10", "starting_structure": "a calculated one from the Alexandria database"}, "ground_state": {"method": "r²SCAN+rVV10", "program": "dft", "energy_above_hull_meV_per_atom": 11, "magnetic_order": "none"}, "notes_on_the_results": {"notes": ["The plasma frequency is 1.41 eV at 8° from [101], 1.40 at 8° from [10−1] and 1.39 along b, with a root mean square of 1.40. On their own k-mesh, these sums have 0.094 states per eV and atom at the Fermi level.", "The resistivity times λ is 130 × 10⁻¹⁶ Ω m² at 14° from [101], 132 at 14° from [10−1] and 134 along b, with a harmonic mean of 132.", "In this method it has few carriers, whose number rests on a slight overlap of the bands, so these figures are only rough."]}, "run_times": {"this_property": ["r²SCAN+rVV10 single point with band energies, 7 runs (12 atoms, 5×5×5 k-mesh): from 18 s (bands at 165 k-points) to 1.7 min (bands at 320 k-points) on 16 vCPUs, summing to 5.5 min.", "BoltzTraP2, band interpolation and Boltzmann transport, 4 runs (12 atoms, 5 bands): from 3 s (165 irreducible k-points) to 10 s (1,233 irreducible k-points) on 4 vCPUs (Intel Xeon), summing to 20 s.", "Together these used 89 vCPU-minutes."]}}